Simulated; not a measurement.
{"material": "amorphous In₁₃Te₈₇", "family": "infrared chalcogenide glasses", "design": {"base": "Te", "second": "In", "second_percent": 13, "third": null, "third_percent": 0, "fourth": null, "fourth_percent": 0}, "nominal_atomic_percent": {"In": 13.0, "Te": 87.0}, "method": "One cell of this glass. A learned potential (a NEP) made a melt of about 100 atoms at 1400 K. The DFT code then cooled it on r²SCAN+rVV10's own forces, from 1200 to 300 K at 14 K/ps under 0.3 GPa, at Γ, with large-core PAW datasets, a cutoff of 300 eV, a smearing of 0.15 eV, steps of 12 fs and a loose convergence of the electrons. It then relaxed the atoms and the volume at 0 K, with its usual datasets. One cell's values scatter about the glass's. The load was chosen to bring six trial glasses near their measured densities when a learned potential cooled them. So fast a quench leaves more disorder than a real glass has, and the composition may really crystallise or unmix. The DFT code calculated the cells in r²SCAN+rVV10 at Γ, without spin. A cell counts as relaxed if no force is over 0.15 eV/Å. A learned potential proposes how the ions follow a strain or a field, and directions in which it slides are pinned. That can leave one cell's modulus a fifth too high. The moduli are Voigt's averages, an upper bound. Neighbours are counted within 0.4 Å of the sum of their covalent radii but not across four-membered rings, and their means are over the atoms. The mean bond length averages each kind of bond's median. The formation energy is from the elements' crystals, in the same build and at the same cutoff but on their own k-meshes, with no correction. The electrons' responses are plain r²SCAN's. ε∞ and the Born charges are by perturbation theory, on a shifted 2×2×2 mesh. The spectrum is the DFT code's, of independent electrons on a 2×2×2 mesh, with the empty bands raised by HSE06's shift. Tauc's line is fitted where α is 100,000 to 400,000 per cm. The index is at 1550 nm, from that spectrum alone. The index leaves out the defects' absorption, below the Tauc gap or under 0.25 eV in r²SCAN. From that cut up to the foot of the range of Tauc's fit, or to 0.2 eV above the cut if that is higher, ε₂ is capped by a curve of Tauc's form, (1 − cut/E)², which is scaled to meet the spectrum there, so that ε₂ falls to zero with no step. That shape is a choice. The cut, and the share of ε₂ that the cap keeps, are the whole glass's. A nearly gapless cell's index can be a fifth from the others'. In plain r²SCAN this cell's gap is 0.73 eV at Γ, but 0.65 eV on the spectrum's mesh, so a gap at Γ overstates its band gap.", "check_against_measurements": "None of these values has been checked against measurements.", "atoms_in_the_cell": {"In": 12, "Te": 85}, "density_g_per_cm3": 5.585, "youngs_modulus_gpa": null, "mean_coordination": 2.495, "mean_bond_length_angstrom": 2.826, "formation_energy_ev_per_atom": -0.021, "static_dielectric_constant": 27.68, "refractive_index": 4.017, "tauc_gap_ev": 0.891, "bulk_modulus_gpa": null, "shear_modulus_gpa": null, "electronic_dielectric_constant": 14.554, "hse06_gap_between_levels_at_gamma_ev": 1.078, "failures": [], "structure_relaxed_by_dft": {"cubic_cell_side_angstrom": 15.375, "positions_angstrom": {"In": [[7.812, 10.123, 8.15], [10.384, 5.711, 3.08], [1.713, 11.637, 10.353], [5.689, 15.104, 6.306], [4.162, 4.042, 10.549], [1.799, 5.296, 13.423], [10.488, 15.194, 5.854], [3.783, 1.38, 14.175], [13.814, 3.479, 12.305], [4.237, 4.763, 3.845], [7.769, 12.276, 5.209], [6.8, 5.997, 7.099]], "Te": [[0.88, 6.866, 11.228], [13.232, 6.675, 5.83], [14.365, 12.333, 10.007], [8.012, 15.053, 4.48], [10.027, 13.833, 0.86], [13.571, 8.858, 1.891], [12.178, 14.937, 14.884], [4.931, 13.281, 3.077], [7.763, 4.217, 2.869], [1.966, 14.209, 13.97], [6.705, 3.466, 11.593], [11.36, 3.88, 1.04], [10.655, 4.599, 5.774], [12.34, 1.755, 4.556], [3.261, 13.95, 11.043], [8.154, 1.378, 15.222], [14.67, 4.742, 14.738], [13.445, 12.979, 7.037], [3.416, 0.409, 4.754], [7.9, 7.894, 14.909], [9.879, 11.536, 6.825], [9.619, 8.425, 3.451], [14.195, 2.108, 6.637], [4.592, 9.35, 3.706], [2.684, 9.627, 1.632], [2.408, 2.111, 1.317], [7.879, 4.205, 15.198], [9.044, 8.484, 10.18], [2.758, 10.225, 8.148], [10.903, 9.024, 1.095], [13.404, 6.35, 3.007], [0.448, 3.54, 4.745], [3.448, 3.08, 7.96], [12.458, 6.199, 9.09], [2.204, 10.004, 12.614], [5.242, 12.347, 6.46], [10.542, 0.336, 8.601], [11.027, 3.5, 11.995], [2.207, 0.318, 9.181], [13.847, 12.028, 14.324], [1.598, 7.868, 3.526], [11.252, 10.214, 11.399], [0.508, 5.883, 6.229], [14.662, 0.738, 12.56], [9.726, 6.451, 13.251], [0.193, 14.26, 6.093], [14.921, 10.17, 5.126], [5.001, 2.087, 3.19], [1.454, 11.975, 4.794], [8.094, 14.569, 9.158], [6.224, 0.941, 12.734], [14.844, 0.262, 9.808], [9.587, 11.725, 14.558], [5.595, 14.253, 0.546], [15.089, 2.048, 0.391], [7.129, 10.638, 12.11], [9.972, 1.782, 2.122], [11.386, 14.547, 12.202], [15.128, 9.599, 13.843], [5.946, 11.465, 9.724], [6.219, 6.552, 3.011], [11.871, 13.047, 4.456], [13.398, 14.9, 3.064], [3.972, 5.492, 6.596], [14.825, 12.241, 1.528], [2.266, 2.804, 12.212], [1.097, 14.548, 1.351], [3.897, 6.814, 10.322], [8.866, 13.481, 12.494], [3.921, 6.366, 14.922], [6.158, 1.165, 8.601], [0.407, 8.962, 7.657], [5.051, 3.928, 0.122], [5.823, 8.301, 13.149], [6.785, 6.365, 9.884], [11.918, 8.086, 13.09], [10.157, 7.298, 7.875], [15.108, 4.602, 10.038], [11.32, 3.619, 9.249], [8.029, 3.666, 5.904], [13.446, 9.686, 9.577], [7.001, 8.534, 5.991], [1.879, 5.278, 2.445], [4.107, 12.463, 14.367], [6.727, 11.021, 2.747]]}}, "notes_on_the_results": {"why_null": "Values of youngs_modulus_gpa, bulk_modulus_gpa and shear_modulus_gpa that aren't known to be sound are left out."}, "run_times": ["melt and quench on a learned NEP in LAMMPS, and an anneal on PET-MAD-S 1.6, of which only 4 hot melts are used here, 6 runs (97 to 104 atoms): 841 to 1,400 s each on 4 vCPUs (AMD EPYC).", "r²SCAN+rVV10 dynamics in the DFT code, for one of a quench's four stages, 16 runs (97 to 104 atoms): 155 to 255 s each on one H100.", "r²SCAN+rVV10 relaxation, 4 runs (97 to 104 atoms): 168 to 450 s each on 8 vCPUs (Intel Xeon).", "r²SCAN optical spectrum and HSE06 levels in the DFT code, 4 runs (97 to 104 atoms): 177 to 424 s each on 16 vCPUs (AMD EPYC, Intel Xeon).", "r²SCAN+rVV10 elastic constants in the DFT code, with the ions' moves proposed by the learned potential PET-MAD-S 1.6, 4 runs (97 to 104 atoms): 208 to 640 s each on 16 vCPUs (AMD EPYC, Intel Xeon).", "r²SCAN response to a field in the DFT code, 2 runs (97 to 104 atoms): 25 to 37 s each on one H100.", "r²SCAN+rVV10 force constants in the DFT code, along moves proposed by the learned potential PET-MAD-S 1.6, 2 runs (97 to 104 atoms): 180 to 233 s each on 16 vCPUs (AMD EPYC)."]}